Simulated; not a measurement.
{"formula": "Ba3Ta2Se9", "space_group": "P2_1/c", "property": "relaxed structure and ground state", "method": {"name": "optB88-vdW", "program": "VASP 6.6.1", "in_general": "The crystal is relaxed with density functional theory in VASP, a plane-wave PAW code, using optB88-vdW, a nonlocal van der Waals functional, with spin. DFT starts from a learned potential's guess (PET-MAD or PET-OMat) where that lies near the starting structure, and from the starting structure too where the guess goes far. A few collinear magnetic orders are tried wherever a moment survives, and the relaxation keeps the starting symmetry unless such an order lowers it. All this is at 0 K, for perfectly ordered crystals, without zero-point energy, spin–orbit coupling or a Hubbard U. VASP gives the energies, forces and stresses, and our own optimiser moves the atoms and the cell, with the stress corrected for the finite cutoff."}, "structure": {"cell": {"a": 7.384, "b": 12.459, "c": 17.679, "beta": 97.28}, "sites": [["Ba", "4e", 0.2383, 0.0872, 0.0845], ["Ba", "4e", 0.2515, 0.0621, 0.4157], ["Ba", "4e", 0.2574, 0.7494, 0.748], ["Ta", "4e", 0.2142, 0.0655, 0.851], ["Ta", "4e", 0.2762, 0.0667, 0.6517], ["Se", "4e", -0.0041, 0.024, 0.2512], ["Se", "4e", 0.0138, 0.6513, 0.5805], ["Se", "4e", 0.0048, 0.194, 0.6174], ["Se", "4e", 0.1914, 0.5849, 0.0685], ["Se", "4e", 0.2391, 0.2306, 0.752], ["Se", "4e", 0.3194, 0.5777, 0.4375], ["Se", "4e", 0.4627, 0.2104, 0.8812], ["Se", "4e", 0.5032, 0.5126, 0.2541], ["Se", "4e", 0.4866, 0.1627, 0.579]], "relaxed_in": "optB88-vdW", "starting_structure": "a measured one from the Crystallography Open Database", "before_relaxation": {"space_group": "P2_1/c", "cell": {"a": 7.358, "b": 12.374, "c": 17.593, "beta": 97.36}, "sites": [["Ba", "4e", 0.2377, 0.0887, 0.084], ["Ba", "4e", 0.2449, 0.0703, 0.4203], ["Ba", "4e", 0.246, 0.7416, 0.7472], ["Ta", "4e", 0.2196, 0.0565, 0.8505], ["Ta", "4e", 0.2747, 0.0656, 0.6539], ["Se", "4e", 0.0017, 0.025, 0.2511], ["Se", "4e", 0.0022, 0.6521, 0.582], ["Se", "4e", 0.0106, 0.1902, 0.6153], ["Se", "4e", 0.2022, 0.5868, 0.0711], ["Se", "4e", 0.256, 0.2295, 0.7588], ["Se", "4e", 0.3127, 0.5838, 0.4398], ["Se", "4e", 0.4675, 0.2045, 0.8821], ["Se", "4e", 0.4916, 0.5177, 0.2596], ["Se", "4e", 0.4952, 0.1578, 0.585]]}}, "values": {"volume_Å3_per_atom": 28.81, "density_g_per_cm3": 6.11, "formation_energy_eV_per_atom": -1.366, "band_gap_eV": 1.25, "least_direct_gap_eV": 1.26, "magnetic_order": "none"}, "measured": ["Measured at an unlisted temperature: a = 7.358 Å, b = 12.374 Å, c = 17.593 Å and β = 97.36° (Chung and Lee, Inorganic Chemistry, 2013; COD 4337480). The relaxed volume is 1.6% larger. In the measured cell, the relaxed fractional coordinates put every atom within 0.17 Å of its measured place. One Se atom's nearest Se in the measured crystal lies at 2.52 Å, and in the relaxed one those two lie 2.66 Å apart. Either the calculation or the measurement may be at fault, since published coordinates are often much less sure than the cell."], "notes_on_the_results": {"notes": ["Relaxed Ba₃Ta₂Se₉: space group P2_1/c, 56 atoms in the primitive cell, 28.81 Å³ per atom, 6.11 g/cm³", "Neighbours: Ba1 has 10 Se at 3.32 to 4.09 Å [2 more Se at 4.32 to 4.42 Å]. Ba2 has 11 Se at 3.29 to 4.10 Å [1 more Se at 4.51 Å]. Ba3 has 12 Se at 3.30 to 3.96 Å [distorted BaSe₁₂ anticuboctahedron]. Ta1 has 6 Se (5 at 2.41 to 2.72 and 1 at 3.06 Å) [TaSe₆ octahedron, uneven bonds, angles 60 to 104°]. Ta2 has 6 Se at 2.43 to 3.02 Å [TaSe₆ octahedron, uneven bonds, angles 63 to 103°]. Se1 and Se8 have 2 Ta (1 at 2.49 to 2.51 and 1 at 3.02 to 3.06 Å) and 4 Ba at 3.29 to 3.92 Å. Se2 has 1 Ta at 2.44 Å and 4 Ba (3 at 3.35 to 3.49 and 1 at 4.08 Å). Se3 has 1 Ta at 2.57 Å, 1 Se at 2.80 Å (Ta–Se–Se 61°) and 3 Ba (1 at 3.32, 1 at 3.33 and 1 at 3.72 Å). Se4 and Se6 have 1 Ta at 2.41 to 2.43 Å and 4 Ba (2 at 3.33 to 3.42 and 2 at 3.77 to 4.10 Å). Se5 has 2 Se at 2.66 and 2.80 Å, 2 Ta at 2.72 and 2.74 Å and 4 Ba (1 at 3.67, 2 at 3.73 and 1 at 3.87 Å). Se7 has 1 Ta at 2.58 Å, 1 Se at 2.66 Å (Ta–Se–Se 63°) and 2 Ba at 3.30 and 3.33 Å. Se9 has 1 Ta at 2.45 Å and 4 Ba at 3.40 to 3.62 Å. The shortest Ta–Ta distance is 3.61 Å.", "DFT ends in this structure both from the starting structure and from a learned potential's guess.", "Formation energy: −1.366 eV per atom, from bcc Ba (space group Im-3m), bcc Ta (space group Im-3m) and trigonal Se (space group P3_121).", "Magnetism: no moments survive from a start with parallel spins.", "Band gap (optB88-vdW): 1.25 eV, indirect, from Γ to a point near k = (0, 0, 0.28). At their nearest, the two edges' k-points lie 0.10 Å⁻¹ apart. The least direct gap is 1.26 eV, at Γ. Here k is in the reciprocal axes of the conventional cell."]}, "run_times": {"this_calculation": ["The learned potential PET-MAD, first guess at the structure, which DFT may not use (56 atoms): 14 s on 4 vCPUs (AMD EPYC).", "VASP, optB88-vdW single point, 3 runs (56 atoms): from 16 min (16 k-points) to 2.0 h (4 k-points, spin-polarised, light settings) on 32 vCPUs (AMD EPYC), summing to 3.9 h.", "The learned potential PET-OMat, finite-difference Hessian to precondition DFT's relaxation, 2 runs (56 atoms): 18 to 22 s each on 4 vCPUs (AMD EPYC).", "VASP, optB88-vdW relaxation, 2 runs (56 atoms, 4 k-points): 25 min (5 steps) and 48 min (6 steps) on 32 vCPUs (AMD EPYC).", "VASP, optB88-vdW single point with band energies (56 atoms, 6 k-points, bands at 70 k-points): 48 min on 32 vCPUs (AMD EPYC).", "Together these used 190 vCPU-hours."]}}